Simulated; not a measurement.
{"formula": "LiDyGe", "space_group": "P-62m", "property": "Bader charges", "method": {"name": "r²SCAN, with Bader's analysis of the density", "program": "our DFT code", "known_error": "In our tests on ten compounds of lanthanides with 4f in the core, our DFT code's charge on the lanthanide was 0.03 to 0.08 e higher than VASP's, and no other element's differed by more."}, "notes": ["Sites are numbered by element in the order of the structure's list, and are given only where an element's atoms differ by 0.05 e or more.", "A Bader charge is not an oxidation state: in a salt it's usually smaller, and in an alloy it also counts how the atoms share the space.", "Our own script averages the atoms' charges, and gives any maximum of the density on a bond between two like atoms of a non-metal or metalloid to those atoms.", "Electrons between the atoms, as in an electride, count as an atom's unless the density has a maximum there.", "The remaining notes are on the crystal's structure and ground state.", "Dy is calculated as trivalent, with its 4f electrons held in the core, so their moment and levels are left out. Its PAW file is pslibrary's, regenerated with an added f projector that was set by agreement with VASP."], "caution": "The crystal's structure or ground state is in some doubt; see the notes after the results.", "structure": {"cell": {"a": 7.053, "c": 4.228}, "sites": [["Li", "3f", 0.2329, 0, 0], ["Dy", "3g", 0.5775, 0, 0.5], ["Ge", "1b", 0, 0, 0.5], ["Ge", "2c", "1/3", "2/3", 0]], "relaxed_in": "r²SCAN", "starting_structure": "a calculated one from the Materials Project"}, "values": {"mean_charges_e": {"Li": 0.84, "Dy": 1.48, "Ge": -2.32}, "charges_of_unlike_sites_e": {"Ge1": -2.45, "Ge2": -2.25}, "mean_basin_volumes_Å3": {"Li": 3.6, "Dy": 19.1, "Ge": 38.0}}, "ground_state": {"method": "r²SCAN", "program": "our DFT code", "energy_above_hull_meV_per_atom": 0, "magnetic_order_without_4f_moments": "none"}, "notes_on_the_results": {"notes": ["The remaining notes are on the crystal's structure and ground state.", "Learned potentials relaxed some other structures of this formula and put them higher, and DFT didn't calculate them, so one may still be lower.", "The ground state's bands, in r²SCAN, touch or overlap only slightly, and that functional can close a real gap."]}, "run_times": {"this_property": ["Our DFT code, r²SCAN single point with Bader charges (9 atoms, 588 k-points): 17 s on 4 vCPUs (AMD EPYC)."]}}